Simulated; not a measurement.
{"material": "amorphous Al₀.₉Y₀.₁O₀.₉₁N₀.₃₉ on GaN", "family": "amorphous insulators on GaN and silicon carbide", "design": {"channel": "GaN", "host": "Al", "guest": "Y", "share": 0.1, "nitrogen": 0.3}, "what": "one cell of amorphous Al₀.₉Y₀.₁O₀.₉₁N₀.₃₉", "formula": "Al50Y6N22O51", "method": "Quenched from the melt with the learned potential PET-MAD, which also gave the vibrations, and relaxed with its cell in r²SCAN (our DFT code). The gap with vibrations is from one snapshot, so its difference from the gap at rest is noisy. A gap is at Γ. It passes over one filled level for every 20 anions, and up to as many empty ones that are spread over fewer than ten atoms. Our DFT code is version 0.2.0, and VASP is version 6.6.1, in our patched build r10. PET-MAD gives forces in two ways, as the gradient of its energy and by a quicker direct prediction, which needn't agree with it. This cell was quenched with the gradient, and the glasses in the method's own check against measurements with the direct forces. The optical permittivity is from r²SCAN in VASP.", "check_against_measurements": {"summary": "Barriers for holes were compared with 18 photoemission values from three groups, mostly of simple oxides on GaN. A change of insulator within one group's values was 0.63 eV off, against 1.03 eV for predicting no change, but among the metal oxides alone it was hardly better than predicting no change. Barriers for electrons failed the same check (1.6 eV off, no better than no change), and oxynitrides, the interface's own dipole and the other properties are unchecked.", "properties": {"barrier for holes": {"bar": "missed, with an error in a change of 0.63 eV, where 0.5 was allowed and predicting no change gives 1.03", "least_change_taken_as_resolved": "0.65 eV"}}, "failed": {"barrier for electrons": "an error in a change of 1.63 eV, against a bar of 0.50 and 1.60 for predicting no change"}}, "known_limit": "Against 12 measured cases on GaN and SiC, ten of this method's conduction edges were within about 0.8 eV, as often high as low. MgO's was about 3 eV too low, and that of an oxide of Al and Ti 1.5 eV too high. So a change in the barrier for electrons between insulators was no better than predicting none.", "caveats": ["By our own rule, a cell is partly crystallised if its cations' strongest Bragg peak is over half a perfect crystal's. Glassy ones have 0.15 to 0.4 of it, and some lie between.", "The hybrid's gaps of these glasses can miss those of real films by about 2 eV either way. Silica's is 9.9 eV against a measured 8.9 (Afanas'ev and Stesmans, 2000), and MgO's barriers on GaN are 2.3 eV for holes and 0.1 for electrons, against a measured 1.2 and 2.8 (Supardan and colleagues, 2019)."], "quench_ps": 13.8, "partly_crystallised": false, "density_g_cm3": 3.133, "optical_permittivity_zz": 3.256, "gap_ev": {"r2scan": 3.186, "hse06": 4.029, "dielectric_dependent_pbe0": 5.244, "dielectric_dependent_pbe0_with_vibrations": 5.111}, "cations": {"Al": {"anions_around": 4.12, "median_bond_angstrom": 1.822}, "Y": {"anions_around": 7.0, "median_bond_angstrom": 2.417}}, "largest_force_left_ev_angstrom": 0.052, "structure_from_learned_potential": {"lattice_angstrom": [[11.678, 0.0, 0.0], [0.0, 11.678, 0.0], [0.0, 0.0, 11.678]], "sites_fractional": [["O", 0.9211, 0.1507, 0.1475], ["O", 0.7809, 0.2624, 0.5688], ["Al", 0.4232, 0.0398, 0.8882], ["N", 0.5397, 0.1896, 0.9433], ["O", 0.4208, 0.7888, 0.1383], ["Al", 0.6667, 0.5595, 0.2167], ["O", 0.6198, 0.824, 0.9497], ["O", 0.0437, 0.554, 0.0507], ["O", 0.0443, 0.0502, 0.9595], ["Al", 0.6512, 0.7801, 0.7923], ["O", 0.4852, 0.6383, 0.9604], ["Al", 0.0998, 0.5995, 0.916], ["O", 0.839, 0.8992, 0.5643], ["Al", 0.0915, 0.4399, 0.379], ["O", 0.5792, 0.6784, 0.2288], ["Al", 0.245, 0.1002, 0.5175], ["O", 0.3002, 0.1082, 0.8528], ["Al", 0.485, 0.7844, 0.9959], ["Al", 0.85, 0.9789, 0.7024], ["O", 0.3586, 0.1394, 0.4147], ["Al", 0.2702, 0.6622, 0.4295], ["Al", 0.8067, 0.963, 0.421], ["Al", 0.6531, 0.7362, 0.3561], ["Al", 0.3204, 0.2231, 0.752], ["O", 0.9731, 0.9316, 0.7736], ["N", 0.0529, 0.3181, 0.989], ["Al", 0.6552, 0.307, 0.9878], ["N", 0.1691, 0.543, 0.4671], ["N", 0.7762, 0.846, 0.3176], ["Al", 0.8763, 0.8352, 0.1963], ["Al", 0.4267, 0.2802, 0.4085], ["N", 0.0539, 0.7604, 0.6128], ["O", 0.5975, 0.6222, 0.4712], ["N", 0.0158, 0.9228, 0.2069], ["O", 0.8675, 0.8736, 0.0412], ["N", 0.3196, 0.4, 0.9633], ["O", 0.1217, 0.482, 0.8261], ["O", 0.6975, 0.0628, 0.4376], ["Al", 0.4553, 0.3451, 0.8994], ["Al", 0.645, 0.1031, 0.8513], ["Al", 0.487, 0.0867, 0.6375], ["Al", 0.6286, 0.5679, 0.9547], ["O", 0.9488, 0.713, 0.4405], ["Al", 0.6793, 0.2093, 0.4736], ["Y", 0.1244, 0.0532, 0.7512], ["Al", 0.4302, 0.6633, 0.219], ["Al", 0.0228, 0.1612, 0.4808], ["N", 0.8013, 0.6481, 0.6551], ["O", 0.7672, 0.1064, 0.759], ["O", 0.1556, 0.4364, 0.2348], ["N", 0.6741, 0.2465, 0.1364], ["O", 0.4792, 0.9679, 0.5518], ["N", 0.3762, 0.5849, 0.342], ["Y", 0.0772, 0.8909, 0.4408], ["Al", 0.8924, 0.3687, 0.3244], ["Al", 0.3901, 0.9362, 0.1222], ["O", 0.6908, 0.0395, 0.9871], ["O", 0.8072, 0.2838, 0.9602], ["O", 0.8759, 0.5093, 0.9162], ["O", 0.7522, 0.6063, 0.3291], ["Y", 0.5275, 0.011, 0.3728], ["N", 0.3846, 0.9035, 0.9616], ["Al", 0.0423, 0.172, 0.0449], ["N", 0.8989, 0.4026, 0.1647], ["Al", 0.8523, 0.6202, 0.8079], ["Al", 0.1828, 0.3629, 0.9018], ["Al", 0.8887, 0.7542, 0.5786], ["N", 0.1937, 0.8538, 0.7895], ["Al", 0.6375, 0.6229, 0.6208], ["Y", 0.0985, 0.3793, 0.653], ["N", 0.5631, 0.751, 0.6723], ["Al", 0.0209, 0.0797, 0.2588], ["O", 0.5425, 0.8272, 0.4063], ["O", 0.1791, 0.2671, 0.7832], ["N", 0.9218, 0.3347, 0.7379], ["O", 0.2451, 0.6585, 0.938], ["N", 0.5807, 0.4271, 0.9405], ["N", 0.326, 0.7567, 0.5418], ["O", 0.986, 0.518, 0.6093], ["Al", 0.0484, 0.8032, 0.7629], ["O", 0.5611, 0.2189, 0.3611], ["Al", 0.4761, 0.8115, 0.5515], ["Al", 0.7479, 0.9051, 0.9554], ["Al", 0.588, 0.1195, 0.0841], ["Al", 0.8546, 0.2079, 0.6846], ["O", 0.9333, 0.0497, 0.3944], ["N", 0.4792, 0.0522, 0.1737], ["O", 0.7254, 0.5663, 0.0796], ["O", 0.7553, 0.3163, 0.3613], ["Al", 0.0157, 0.9281, 0.0409], ["Al", 0.5243, 0.3596, 0.6329], ["O", 0.9462, 0.1011, 0.6275], ["Al", 0.2472, 0.8177, 0.9277], ["O", 0.1396, 0.8338, 0.0405], ["O", 0.5794, 0.4528, 0.2755], ["Al", 0.0556, 0.4165, 0.1178], ["O", 0.1419, 0.2033, 0.5711], ["O", 0.9516, 0.5068, 0.361], ["O", 0.343, 0.1324, 0.635], ["Al", 0.1598, 0.8494, 0.1987], ["Al", 0.3095, 0.4677, 0.2464], ["O", 0.3584, 0.5589, 0.133], ["Al", 0.6344, 0.3129, 0.2695], ["O", 0.7593, 0.889, 0.8021], ["N", 0.4619, 0.3973, 0.4968], ["Al", 0.0566, 0.623, 0.5339], ["O", 0.1272, 0.1552, 0.1652], ["O", 0.9903, 0.6903, 0.8488], ["Al", 0.5011, 0.5182, 0.4139], ["O", 0.5298, 0.0338, 0.7768], ["Al", 0.2282, 0.8325, 0.6344], ["Y", 0.821, 0.4435, 0.5957], ["Y", 0.2908, 0.146, 0.2374], ["O", 0.6364, 0.4694, 0.65], ["Al", 0.9224, 0.3635, 0.8901], ["N", 0.0071, 0.3035, 0.4103], ["O", 0.1822, 0.767, 0.325], ["Al", 0.8833, 0.552, 0.0756], ["Al", 0.8947, 0.6386, 0.3225], ["O", 0.9085, 0.6822, 0.1778], ["O", 0.1355, 0.0848, 0.3769], ["O", 0.3551, 0.326, 0.2796], ["Al", 0.3524, 0.5516, 0.9833], ["O", 0.7124, 0.6538, 0.8611], ["N", 0.4334, 0.322, 0.7501], ["N", 0.1783, 0.9703, 0.5758], ["O", 0.5704, 0.2035, 0.5879], ["O", 0.2654, 0.9568, 0.1995], ["Al", 0.8308, 0.2654, 0.1127]]}, "structure_after_r2scan": {"lattice_angstrom": [[11.74, -0.344, 0.087], [-0.344, 11.647, 0.163], [0.087, 0.163, 11.668]], "sites_fractional": [["O", 0.9207, 0.1502, 0.1435], ["O", 0.78, 0.2615, 0.5695], ["Al", 0.4309, 0.0556, 0.8974], ["N", 0.5485, 0.1702, 0.9486], ["O", 0.4226, 0.7864, 0.1391], ["Al", 0.6663, 0.5625, 0.2223], ["O", 0.6207, 0.8234, 0.9467], ["O", 0.0428, 0.5566, 0.0475], ["O", 0.0458, 0.0532, 0.955], ["Al", 0.6518, 0.7762, 0.7941], ["O", 0.4857, 0.6406, 0.9634], ["Al", 0.099, 0.6037, 0.9105], ["O", 0.8411, 0.8968, 0.5611], ["Al", 0.0867, 0.4438, 0.3774], ["O", 0.5811, 0.6789, 0.2323], ["Al", 0.2466, 0.1056, 0.5211], ["O", 0.3035, 0.1143, 0.865], ["Al", 0.4834, 0.7891, 0.9943], ["Al", 0.8551, 0.9778, 0.6973], ["O", 0.3576, 0.134, 0.4162], ["Al", 0.2707, 0.6624, 0.4306], ["Al", 0.8037, 0.9639, 0.4196], ["Al", 0.6524, 0.738, 0.3604], ["Al", 0.3234, 0.2264, 0.7585], ["O", 0.9776, 0.9327, 0.7663], ["N", 0.05, 0.323, 0.9851], ["Al", 0.6477, 0.299, 0.9872], ["N", 0.1633, 0.543, 0.4707], ["N", 0.7764, 0.847, 0.3177], ["Al", 0.8757, 0.8332, 0.1966], ["Al", 0.4258, 0.2772, 0.4054], ["N", 0.0545, 0.7637, 0.6099], ["O", 0.5932, 0.6222, 0.4731], ["N", 0.0171, 0.9226, 0.2051], ["O", 0.8701, 0.8699, 0.0401], ["N", 0.3149, 0.4156, 0.9514], ["O", 0.1217, 0.49, 0.8193], ["O", 0.6978, 0.0623, 0.437], ["Al", 0.4503, 0.3737, 0.8943], ["Al", 0.6521, 0.0938, 0.8537], ["Al", 0.4821, 0.083, 0.6427], ["Al", 0.6271, 0.5704, 0.965], ["O", 0.9486, 0.7111, 0.4404], ["Al", 0.6793, 0.2079, 0.4737], ["Y", 0.1328, 0.054, 0.7502], ["Al", 0.4327, 0.661, 0.2201], ["Al", 0.0246, 0.1623, 0.4768], ["N", 0.8002, 0.6452, 0.6568], ["O", 0.7715, 0.0992, 0.7574], ["O", 0.1526, 0.4394, 0.2336], ["N", 0.6746, 0.2418, 0.1384], ["O", 0.4736, 0.9637, 0.5598], ["N", 0.3741, 0.5822, 0.3458], ["Y", 0.0753, 0.8943, 0.436], ["Al", 0.8914, 0.3646, 0.3233], ["Al", 0.3915, 0.9324, 0.126], ["O", 0.7026, 0.0329, 0.9901], ["O", 0.8012, 0.282, 0.957], ["O", 0.8732, 0.5071, 0.9158], ["O", 0.7502, 0.6063, 0.3353], ["Y", 0.523, 0.0102, 0.3775], ["N", 0.3878, 0.9089, 0.9647], ["Al", 0.0425, 0.1739, 0.0398], ["N", 0.8983, 0.3997, 0.1626], ["Al", 0.8497, 0.6198, 0.8095], ["Al", 0.1791, 0.371, 0.893], ["Al", 0.8904, 0.7538, 0.5777], ["N", 0.196, 0.8597, 0.7862], ["Al", 0.6388, 0.6199, 0.6208], ["Y", 0.102, 0.3862, 0.6447], ["N", 0.5654, 0.7434, 0.6744], ["Al", 0.0194, 0.0799, 0.2535], ["O", 0.5467, 0.8277, 0.4138], ["O", 0.1841, 0.2735, 0.7782], ["N", 0.9248, 0.3326, 0.7364], ["O", 0.2441, 0.667, 0.9396], ["N", 0.5814, 0.4258, 0.9529], ["N", 0.3243, 0.7546, 0.5451], ["O", 0.985, 0.521, 0.6146], ["Al", 0.0496, 0.8068, 0.7594], ["O", 0.5581, 0.2176, 0.3639], ["Al", 0.4768, 0.8071, 0.5586], ["Al", 0.7544, 0.9016, 0.9537], ["Al", 0.5983, 0.1059, 0.0886], ["Al", 0.8575, 0.206, 0.68], ["O", 0.9328, 0.051, 0.3888], ["N", 0.4858, 0.0429, 0.1824], ["O", 0.7274, 0.5682, 0.0851], ["O", 0.7519, 0.3167, 0.3622], ["Al", 0.0188, 0.9279, 0.0387], ["Al", 0.5255, 0.353, 0.6285], ["O", 0.9446, 0.1035, 0.6186], ["Al", 0.2483, 0.8266, 0.9263], ["O", 0.1381, 0.8366, 0.0383], ["O", 0.577, 0.4486, 0.2776], ["Al", 0.0541, 0.4182, 0.1153], ["O", 0.1464, 0.2067, 0.5643], ["O", 0.9486, 0.5052, 0.3596], ["O", 0.3396, 0.1313, 0.6444], ["Al", 0.1545, 0.8453, 0.197], ["Al", 0.306, 0.4641, 0.2501], ["O", 0.3572, 0.5571, 0.1353], ["Al", 0.6345, 0.3117, 0.2676], ["O", 0.7655, 0.8849, 0.8006], ["N", 0.4518, 0.3908, 0.4996], ["Al", 0.055, 0.6272, 0.5328], ["O", 0.1292, 0.157, 0.1574], ["O", 0.9899, 0.6914, 0.847], ["Al", 0.4956, 0.516, 0.4176], ["O", 0.5298, 0.0343, 0.7789], ["Al", 0.2275, 0.8356, 0.6291], ["Y", 0.8215, 0.4432, 0.5975], ["Y", 0.2857, 0.1393, 0.2393], ["O", 0.6377, 0.4648, 0.6443], ["Al", 0.9197, 0.3642, 0.8867], ["N", 0.0042, 0.3047, 0.4103], ["O", 0.1782, 0.7656, 0.3265], ["Al", 0.8833, 0.5496, 0.0763], ["Al", 0.8939, 0.6356, 0.3245], ["O", 0.9101, 0.6818, 0.1795], ["O", 0.1337, 0.0896, 0.3691], ["O", 0.3503, 0.3235, 0.2798], ["Al", 0.3456, 0.5634, 0.986], ["O", 0.7138, 0.654, 0.8656], ["N", 0.4437, 0.3215, 0.7554], ["N", 0.1781, 0.9709, 0.5699], ["O", 0.5676, 0.2025, 0.5869], ["O", 0.2648, 0.9531, 0.1976], ["Al", 0.8296, 0.2615, 0.1083]]}, "run_times": ["r²SCAN and HSE06 on the channel's crystal in our DFT code (4 atoms): 11 s on 16 vCPUs (Intel Xeon).", "melt and quench of the insulator on the channel with PET-MAD, 10 runs (314 atoms): 881 to 1,999 s each on 16 vCPUs (AMD EPYC, Intel Xeon).", "r²SCAN relaxation of the stack in our DFT code, 10 runs (404 atoms): 421 to 1,087 s each on 16 vCPUs (Intel Xeon).", "melt, quench and vibrations of the glass with PET-MAD, on its energy's gradient, 6 runs (129 atoms): 4,105 to 6,930 s each on 4 vCPUs (AMD EPYC).", "r²SCAN relaxation of the glass in our DFT code, 6 runs (129 atoms): 96 to 263 s each on 16 vCPUs (AMD EPYC, Intel Xeon).", "levels of the glass in our DFT code, once with HSE06 and twice with dielectric-dependent PBE0, 6 runs (129 atoms): 146 to 419 s each on 16 vCPUs (AMD EPYC, Intel Xeon)."]}